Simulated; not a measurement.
{"film": "amorphous In–Ga–Zn oxide (In:Ga:Zn = 1:3:2)", "defect": "an oxygen vacancy", "method": "Plane-wave PAW DFT in VASP 6.6.1, with the potentials In_d, Ga_d_GW, Zn, O and H, at 450 eV, in a periodic amorphous cell of about 72 metal atoms, made self-consistent at the one k-point (¼, ¼, ¼). Each run begins with a rough one in PBEsol, which in a charged cell gives a BRMIX warning, as it starts from neutral atoms. Every run is a single point at a structure that r²SCAN relaxed in our DFT code, in a cell that a learned potential had quenched. A defect's structure is a minimum from a search about one site. It needn't be the lowest there, nor its charge the stable one. The cell has one defect for about 100 O, and a uniform background cancels any charge. Its O are matched to the perfect film's by the least movement, which also names any vacant site, and a distance from the defect is from the nearest of that site and its H. The O K edge is the absorption of X-rays by one O's 1s electron, in the dipole approximation, as the mean of three polarisations. The cell is made self-consistent, without spin, with a whole 1s electron or half of one taken from that O and from the cell, in the meta-GGA r²SCAN or LAK. With that density held, the empty levels are found at four special k-points. A line's energy is its level, plus the cost in total energy of the whole hole in the same functional, plus one constant for each method, which puts crystalline ZnO's highest peak at 537.6 eV, the median of seven published spectra, which span 1.1 eV. Lines are Gaussians, 1 eV wide at half height, and there are no vibrations or excitations of a second electron. Everything is for 528 to 548 eV. The edge is where the cross-section first reaches 0.25 Mb, the mean energy is weighted by it, and a peak is a maximum that stands out by 3% of the highest. An initial-state shift is the depth of r²SCAN's 1s level with no hole, less the mean in the perfect cell. For that, the levels of the half of the atoms that lie furthest from the defect are aligned with the perfect cell's. The O is the hydroxyl's, or at a vacancy the one within 4 Å whose level the vacancy changes most, up or down. It's compared with the O at the same site of the perfect film. A film's spectrum would be the mean over all its O. In, Ga and Zn count as bonded to O within 2.65, 2.35 and 2.5 Å, and to H within 2.45, 2.2 and 2.25, and H to O within 1.3.", "film's_making": "The film is modelled by 8 cubic, periodic and stoichiometric cells of 168 atoms, with no surface and no hydrogen of their own. A learned potential cooled each from a melt, at 10 K/ps from 1,900 to 700 K, at no pressure. r²SCAN relaxed the cells to zero pressure, though a cube keeps a shear stress of about 1 GPa, and aged them: it put a vacancy (neutral, and +2) or a proton at each O, or a hydride beside each metal atom, relaxed, undid that and relaxed again, and kept any form that was over 0.04 eV lower with no O–O or metal–metal bond. A wider search can still find lower ones. A sputtered or ALD film isn't made so, and its structure may differ.", "known_errors": "At three sites in r²SCAN with a whole hole, a 3×3×3 mesh in place of the four k-points changed the cross-section by 1% on average, and moved the edge and peaks by at most 0.1 eV, though a faint peak can come or go. No larger cell was tried, and no second code has repeated a spectrum.", "lab_check": "Six measured peaks of crystalline β-Ga₂O₃, In₂O₃ and Mg(OH)₂ were compared with our nearest ones. On the scale that we had fixed beforehand, from the highest peaks of ZnO and MgO, r²SCAN's with a whole hole were 1.0 eV off on average, or 30% of the peaks' spacing, which misses our bar of 15%. That matched different peaks of MgO, so after seeing the spectra we set the scale here on ZnO alone. On it the miss is 0.5 eV (15%) with a whole hole in either functional, which is no fresh test. Half a hole does as well on the oxides, but gives no separate first peak in the hydroxide. The heights weren't checked, and we found no measured spectrum of a film like these or of a defect.", "series": "O K edges: oxygen vacancies in amorphous In–Ga–Zn oxide (In:Ga:Zn = 1:3:2)", "cell": {"name": "cell 3, site 72", "atoms_with_no_defect": "In12 Ga36 Zn24 O96", "side_Å": 12.78, "film's_density_g/cm³": 5.48}, "charge": "0", "metals_about_the_vacant_site_in_the_perfect_film": "In3Ga", "atoms_within_4_Å_of_the_defect_or_described_below,_by_their_numbers_in_this_cell,_xyz_in_Å": "the vacant site: 0.00 0.00 0.00; Ga 15: -0.82 -1.48 -0.26; In 8: -1.84 0.87 -0.86; In 3: -0.17 1.09 2.20; O 74: -0.04 1.92 -1.72; O 156: 2.33 -0.94 -0.60; In 2: 1.63 0.44 -1.96; O 143: -1.70 1.86 1.00; O 154: -1.01 -2.04 1.53; Zn 55: 2.56 -1.04 1.32; O 93: 1.58 -0.04 2.69; O 105: -0.20 -2.97 -1.15; O 98: 1.10 2.69 1.38; O 84: 0.41 -0.78 -3.19; O 80: -2.74 -1.86 -0.43; Zn 58: 1.14 3.26 -0.47; Zn 52: 0.43 -2.71 2.61; O 90: 2.62 2.38 -1.40; O 109: -2.47 0.28 -2.89; O 131: 1.89 -3.15 1.42", "O": "atom 131", "is": "the most changed O within 4 Å", "neighbours_(and_how_many_O_each_metal_has)": "Ga at 1.91 Å (5 O), Zn at 1.94 Å (4 O), Zn at 2.07 Å (4 O), Zn at 2.22 Å (4 O)", "from_the_defect_Å": 3.93, "in_the_perfect_film": "Ga at 1.85 Å (5 O), Zn at 1.92 Å (4 O), Zn at 1.94 Å (4 O)", "moved_from_there_Å": 0.31, "initial-state_shift_in_r²SCAN_eV": 0.33, "of_which_the_change_from_the_perfect_film_eV": 0.52, "absorption_in_the_perfect_film": {"cross-section_in_Mb_at_every_0.5_eV_from_528_eV": {"r²SCAN, whole hole": "0.00 0.00 0.00 0.00 0.00 0.00 0.02 0.06 0.16 0.36 0.59 0.82 1.09 1.26 1.27 1.17 0.89 0.66 0.62 0.63 0.57 0.51 0.47 0.44 0.48 0.48 0.42 0.39 0.41 0.44 0.46 0.47 0.46 0.44 0.46 0.46 0.42 0.39 0.40 0.40 0.39", "r²SCAN, half a hole": "0.00 0.00 0.00 0.00 0.00 0.02 0.04 0.10 0.21 0.32 0.45 0.61 0.85 1.09 1.31 1.36 1.17 1.00 0.92 0.85 0.73 0.66 0.59 0.56 0.59 0.58 0.53 0.51 0.54 0.55 0.55 0.53 0.50 0.51 0.55 0.53 0.49 0.47 0.46 0.44 0.43", "LAK, whole hole": "0.00 0.00 0.00 0.00 0.00 0.01 0.02 0.07 0.21 0.43 0.64 0.85 1.08 1.21 1.23 1.10 0.81 0.62 0.59 0.60 0.55 0.48 0.45 0.43 0.46 0.47 0.41 0.37 0.39 0.43 0.46 0.48 0.47 0.44 0.45 0.44 0.40 0.37 0.39 0.39 0.39"}, "peaks_in_eV_(and_Mb)": {"r²SCAN, whole hole": "534.7 (1.27), 540.2 (0.49), 543.5 (0.47)", "r²SCAN, half a hole": "535.3 (1.38), 542.5 (0.55), 545.0 (0.55)", "LAK, whole hole": "534.8 (1.23), 540.3 (0.47), 543.6 (0.48)"}, "edge_eV": {"r²SCAN, whole hole": 532.24, "r²SCAN, half a hole": 532.19, "LAK, whole hole": 532.1}, "mean_energy_eV": {"r²SCAN, whole hole": 538.73, "r²SCAN, half a hole": 539.02, "LAK, whole hole": 538.67}}, "absorption_with_the_defect": {"cross-section_in_Mb_at_every_0.5_eV_from_528_eV": {"r²SCAN, whole hole": "0.00 0.00 0.00 0.00 0.00 0.00 0.01 0.03 0.12 0.29 0.51 0.86 1.24 1.53 1.48 1.29 1.01 0.73 0.61 0.59 0.57 0.50 0.43 0.39 0.39 0.40 0.37 0.34 0.36 0.42 0.44 0.44 0.45 0.44 0.40 0.41 0.43 0.45 0.44 0.40 0.36", "r²SCAN, half a hole": "0.00 0.00 0.00 0.00 0.00 0.00 0.03 0.08 0.17 0.27 0.42 0.59 0.90 1.33 1.61 1.68 1.41 1.09 0.93 0.88 0.77 0.63 0.55 0.51 0.52 0.51 0.45 0.43 0.48 0.50 0.50 0.52 0.53 0.48 0.47 0.50 0.52 0.53 0.48 0.42 0.41", "LAK, whole hole": "0.00 0.00 0.00 0.00 0.00 0.00 0.01 0.05 0.16 0.33 0.56 0.92 1.27 1.48 1.40 1.23 0.94 0.67 0.57 0.56 0.54 0.47 0.40 0.37 0.37 0.38 0.36 0.32 0.34 0.40 0.43 0.44 0.45 0.44 0.40 0.41 0.43 0.43 0.42 0.38 0.36"}, "peaks_in_eV_(and_Mb)": {"r²SCAN, whole hole": "534.6 (1.55), 544.1 (0.45), 546.7 (0.45)", "r²SCAN, half a hole": "535.3 (1.69), 543.8 (0.53), 546.3 (0.53)", "LAK, whole hole": "534.6 (1.49), 544.1 (0.45)"}, "edge_eV": {"r²SCAN, whole hole": 532.39, "r²SCAN, half a hole": 532.41, "LAK, whole hole": 532.28}, "mean_energy_eV": {"r²SCAN, whole hole": 538.56, "r²SCAN, half a hole": 538.81, "LAK, whole hole": 538.5}}, "change_from_the_perfect_film_eV": {"edge": {"r²SCAN, whole hole": 0.15, "r²SCAN, half a hole": 0.22, "LAK, whole hole": 0.17}, "mean energy": {"r²SCAN, whole hole": -0.17, "r²SCAN, half a hole": -0.21, "LAK, whole hole": -0.17}}, "run_times": ["r²SCAN ground state, with core levels and field gradients, in VASP, 2 runs (167 to 168 atoms): 621 to 757 s each on 16 vCPUs (AMD EPYC, Intel Xeon).", "r²SCAN single point with a core hole, and its absorption at that density, in VASP, 2 runs (167 to 168 atoms): 1,928 to 2,901 s each on 16 vCPUs (AMD EPYC, Intel Xeon).", "r²SCAN single point with half a core hole, and its absorption at that density, in VASP, 2 runs (167 to 168 atoms): 1,910 to 2,178 s each on 16 vCPUs (AMD EPYC, Intel Xeon).", "LAK single point with a core hole, and its absorption at that density, in VASP, 2 runs (167 to 168 atoms): 1,916 to 3,042 s each on 16 vCPUs (AMD EPYC, Intel Xeon).", "LAK ground state, with core levels and field gradients, in VASP, 2 runs (167 to 168 atoms): 956 to 990 s each on 16 vCPUs (AMD EPYC)."]}